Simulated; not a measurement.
{"formula": "PuCl3", "space_group": "P6_3/m", "property": "effective masses", "method": {"name": "r²SCAN without spin–orbit coupling or phonons, as the bare bands' conductivity masses, averaged over each edge's carriers at 300 K", "program": "The DFT code and BoltzTraP2 26.3.1"}, "notes": ["A carrier's mass is the harmonic mean over directions.", "The distance to the next band is the least at one k-point, among the states within 0.1 eV of the edge.", "The masses are averaged over magnetic domains.", "A density-of-states mass is that of one band with both spins which would hold as many carriers.", "The moments are held in their order, which a real crystal may have lost at 300 K. Another order, even of nearly the same energy, can halve or double a heavy mass.", "Values are capped at 50 mₑ. A heavier mass is only rough, and the interpolation's noise can make it far too light.", "In reality an actinide's 5f bands are much changed by spin–orbit coupling and by correlation, which are left out, so the figures for any edge that is made of them are only a rough guide.", "Coordinates of k are in the reciprocal axes of the conventional cell.", "The remaining notes are on the crystal's structure and ground state.", "A partly filled 5f shell has several states in r²SCAN, and a calculation can end in one that is up to 0.1 eV per atom above the lowest, with another gap and another ranking of the magnetic orders.", "r²SCAN puts the filled 5f levels of plutonium too high and the empty ones too low, so the real gap may be much wider than r²SCAN's, as it was by 1.5 to 2 eV in our tests of three dioxides.", "With spin–orbit coupling a gap in r²SCAN is usually too narrow, so it needn't be nearer the real one than the gap without.", "r²SCAN can choose the wrong magnetic order, or give one to a crystal that really has none."], "caution": "Some of these results are doubtful; see the notes after them.", "values": {"electron_mass_mₑ": 17, "electron_masses_by_direction_mₑ": {"in the ab plane": "over 50", "along c": 6.9}, "electron_density_of_states_mass_mₑ": 17, "effective_density_of_conduction_states_at_300_K_per_cm3": 1.7e+21, "conduction_bottom_at": "L", "distance_to_the_next_conduction_band_of_its_spin_eV": 0.0, "distance_to_the_conduction_bottom_of_the_other_spin_eV": 1.66, "hole_mass_mₑ": 26, "hole_masses_by_direction_mₑ": {"in the ab plane": "over 50", "along c": 10}, "hole_density_of_states_mass_mₑ": 12, "effective_density_of_valence_states_at_300_K_per_cm3": 1.1e+21, "valence_top_at": "near k = (0.37, 0.25, 0)", "distance_to_the_next_valence_band_of_its_spin_eV": 0.03, "distance_to_the_valence_top_of_the_other_spin_eV": 1.82}, "structure": {"cell": {"a": 7.412, "c": 4.284}, "sites": [["Pu", "2c", "1/3", "2/3", 0.25], ["Cl", "6h", 0.3895, 0.0853, 0.25]], "relaxed_in": "r²SCAN", "starting_structure": "a measured one from the Crystallography Open Database"}, "ground_state": {"method": "r²SCAN", "program": "dft", "energy_above_hull_meV_per_atom": 0, "magnetic_order": "ferromagnetic", "kind_of_order_is_decided_in_this_method": false}, "notes_on_the_results": {"notes": ["Electrons, whose edge lies at L: 73 mₑ in the ab plane and 6.86 along c, with a harmonic mean of 17.3. Their density-of-states mass, that of one band with both spins which would hold as many carriers as all their valleys do, is 16.8 mₑ. Two bands of one spin meet at the edge. The other spin's edge lies about 1.66 eV higher.", "Holes, whose edge lies at a point near k = (0.37, 0.25, 0): 97 mₑ in the ab plane and 10.3 along c, with a harmonic mean of 25.6. Their density-of-states mass, that of one band with both spins which would hold as many carriers as all their valleys do, is 12.3 mₑ. At the edge's own wavevector, the next band of its spin lies 0.13 eV lower. Among the states within 0.1 eV of the edge, that vertical distance falls to about 0.03 eV. The other spin's edge lies about 1.82 eV lower.", "HSE06 puts the valence top at M, so the holes' masses may differ from these.", "The gap of these bands, 0.74 eV, is well under HSE06's, 3.20, so their edges may be other states than the real ones, or have other shapes.", "The remaining notes are on the crystal's structure and ground state.", "The ground state's moments on plutonium are the spins alone, without the orbital moments that spin–orbit coupling brings. The real moments on plutonium, and their order, may be quite different, or they may vanish.", "A distortion to a lower symmetry strains the crystal by up to 0.7% and shifts atoms by up to 0.04 Å, which is averaged out in the structure that is given."], "on_the_method": {"known_error": "We have no test on magnets or on bands as narrow as its electrons' and holes', whose masses depend strongly on the functional, and whose real carriers often hop as small polarons."}}, "run_times": {"this_property": ["r²SCAN single point with band energies, 6 runs (8 atoms, 180 k-points, spin-polarised): from 25 s (bands at 5 k-points) to 41 s (bands at 320 k-points) on 16 vCPUs (AMD EPYC), summing to 3.4 min.", "BoltzTraP2, band interpolation and Boltzmann transport (8 atoms, 8 bands, 340 irreducible k-points): 7 s on 4 vCPUs (AMD EPYC).", "Together these used 54 vCPU-minutes."]}}